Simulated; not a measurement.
{"formula": "C2H8N10O4", "space_group": "P2_1/c", "property": "electric field gradients and quadrupole couplings", "method": {"name": "r²SCAN+rVV10", "program": "dft", "known_error": "In our tests on 74 crystals, 83 quadrupole couplings of various elements lay typically 10% from the measured ones, and within 25% four times in five, though small ones can be far off."}, "notes": ["The gradients are for atoms at rest. Vzz is the tensor's principal value of largest size. A coupling is the size of eQVzz/h, for the isotope's tabulated quadrupole moment Q (Stone, IAEA, INDC(NDS)-0833, 2021). A site's number counts its element's sites in the structure's order.", "Our tests had no ²H, and no ¹⁴N in a molecule. Where water or a CH₃, NH₃ or NH₄ group turns, a measured coupling is an average, and can be far smaller.", "The remaining notes are on the crystal's structure and ground state.", "In a crystal of molecules, the gap in r²SCAN+rVV10 was typically 35 to 45% narrower than by G₀W₀ in our tests."], "caution": "Some of these results are doubtful; see the notes after them.", "values": {"sites": {"C": {"Vzz_1e21_V_per_m2": 1.33, "asymmetry": 0.66}, "H1": {"Vzz_1e21_V_per_m2": 2.22, "asymmetry": 0.31, "isotope": "2H", "quadrupole_coupling_size_MHz": 0.153, "highest_NQR_line_MHz": 0.127}, "H2": {"Vzz_1e21_V_per_m2": 2.77, "asymmetry": 0.09, "isotope": "2H", "quadrupole_coupling_size_MHz": 0.191, "highest_NQR_line_MHz": 0.148}, "H3": {"Vzz_1e21_V_per_m2": 2.89, "asymmetry": 0.07, "isotope": "2H", "quadrupole_coupling_size_MHz": 0.2, "highest_NQR_line_MHz": 0.153}, "H4": {"Vzz_1e21_V_per_m2": 2.36, "asymmetry": 0.1, "isotope": "2H", "quadrupole_coupling_size_MHz": 0.163, "highest_NQR_line_MHz": 0.126}, "O1": {"Vzz_1e21_V_per_m2": 25.9, "asymmetry": 0.7, "isotope": "17O", "quadrupole_coupling_size_MHz": 16.1, "highest_NQR_line_MHz": 4.47}, "O2": {"Vzz_1e21_V_per_m2": 26.4, "asymmetry": 0.21, "isotope": "17O", "quadrupole_coupling_size_MHz": 16.4, "highest_NQR_line_MHz": 4.87}, "N1": {"Vzz_1e21_V_per_m2": -8.29, "asymmetry": 0.53, "Vzz_axis": "at 43° to its shortest bond (to C)", "isotope": "14N", "quadrupole_coupling_size_MHz": 4.1, "highest_NQR_line_MHz": 3.62}, "N2": {"Vzz_1e21_V_per_m2": -6.05, "asymmetry": 0.59, "Vzz_axis": "at 90° to its shortest bond (to O)", "isotope": "14N", "quadrupole_coupling_size_MHz": 2.99, "highest_NQR_line_MHz": 2.69}, "N3": {"Vzz_1e21_V_per_m2": 9.01, "asymmetry": 0.06, "Vzz_axis": "towards a neighbouring O", "isotope": "14N", "quadrupole_coupling_size_MHz": 4.45, "highest_NQR_line_MHz": 3.41}, "N4": {"Vzz_1e21_V_per_m2": -8.71, "asymmetry": 0.57, "Vzz_axis": "at 55° to its shortest bond (to N)", "isotope": "14N", "quadrupole_coupling_size_MHz": 4.3, "highest_NQR_line_MHz": 3.85}, "N5": {"Vzz_1e21_V_per_m2": -7.99, "asymmetry": 0.94, "Vzz_axis": "at 45° to its shortest bond (to N)", "isotope": "14N", "quadrupole_coupling_size_MHz": 3.95, "highest_NQR_line_MHz": 3.89}}}, "structure": {"cell": {"a": 5.509, "b": 11.305, "c": 6.35, "beta": 95.93}, "sites": [["C", "4e", 0.1028, 0.0331, 0.4735], ["H", "4e", 0.0327, 0.1624, 0.8732], ["H", "4e", 0.1971, 0.5645, 0.4534], ["H", "4e", 0.2758, 0.6939, 0.3475], ["H", "4e", 0.4399, 0.6397, 0.5654], ["O", "4e", 0.1153, 0.7135, 0.6094], ["O", "4e", 0.2648, 0.0926, 0.8231], ["N", "4e", 0.1738, 0.0522, 0.2819], ["N", "4e", 0.2624, 0.0879, 0.6166], ["N", "4e", 0.2655, 0.6482, 0.486], ["N", "4e", 0.3768, 0.1176, 0.3133], ["N", "4e", 0.4333, 0.1399, 0.5143]], "relaxed_in": "r²SCAN+rVV10", "starting_structure": "a measured one from the Crystallography Open Database"}, "ground_state": {"method": "r²SCAN+rVV10", "program": "dft", "energy_above_hull_meV_per_atom": 495, "magnetic_order": "none"}, "notes_on_the_results": {"notes": ["By Löwdin's projections, N1's p orbital along the axis of Vzz holds 1.54 electrons, and the two across it 1.12 each on average; N3's p orbital along the axis of Vzz holds 1.00 electrons, and the two across it 1.42 each on average; N4's p orbital along the axis of Vzz holds 1.48 electrons, and the two across it 1.07 each on average. These counts move charge from anions to cations, so they compare only between sites with like neighbours, and to about 0.03 electron. In our tests such counts followed large changes of a gradient, but not always those of about 10%.", "Where the asymmetry is near 1, Vzz's sign and axis say little."]}, "run_times": {"this_property": ["r²SCAN+rVV10 single point with electric field gradients (48 atoms, 108 k-points): 12 s on 16 vCPUs (AMD EPYC).", "r²SCAN+rVV10 single point (48 atoms, 108 k-points): 20 s on 16 vCPUs (AMD EPYC).", "Together these used 8.5 vCPU-minutes."]}}